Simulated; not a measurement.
{"formula": "BiFeO3", "space_group": "C2/c", "property": "band gap and magnetic moments under pressure", "method": {"name": "r²SCAN+U (U = 2.5 eV on Fe), from cells of slightly less and more volume with the shape and atoms relaxed, at 0 K", "program": "dft", "known_error": "In our tests of r²SCAN on nine mostly stiff crystals without moments, the gap's dE/d ln V was on average 1.0 eV from the measured one and its dE/dP 7 meV per GPa, though a soft crystal's error per GPa can be many times that, and those tests say nothing of a magnet's slopes."}, "notes": ["The slopes leave out spin–orbit coupling, which can change them.", "The remaining notes are on the crystal's structure and ground state.", "In our tests on oxides, the gap in r²SCAN with a U missed measured ones by 0.5 eV on average, and was about as often too wide as too narrow.", "With spin–orbit coupling a gap in r²SCAN+U is usually too narrow, so it needn't be nearer the real one than the gap without.", "r²SCAN+U can choose the wrong magnetic order, or give one to a crystal that really has none."], "caution": "Some of these results are doubtful; see the notes after them.", "values": {"gap_slope_with_pressure_meV_per_GPa": null, "gap_slope_with_log_volume_eV": null, "least_direct_gap_slope_with_log_volume_eV": null, "log_moment_slope_with_log_volume": 0.11, "hydrostatic_bulk_modulus_GPa": 116}, "measured": ["Measured on BiFeO3 (R3c): bulk modulus 100 GPa (powder, synchrotron XRD in a diamond anvil cell at room temperature)."], "structure": {"cell": {"a": 9.579, "b": 5.626, "c": 9.733, "beta": 108.57}, "sites": [["Bi", "8f", 0.1338, 0.1976, 0.6324], ["Fe", "4c", 0.25, 0.25, 0], ["Fe", "4e", 0, 0.2482, 0.25], ["O", "8f", 0.0857, 0.1904, 0.0866], ["O", "8f", 0.1457, 0.0303, 0.8408], ["O", "8f", 0.154, 0.4668, 0.3671]], "relaxed_in": "r²SCAN+U (U = 2.5 eV on Fe)", "starting_structure": "a calculated one from the Alexandria database"}, "ground_state": {"method": "r²SCAN+U", "program": "dft", "energy_above_hull_meV_per_atom": 14, "band_gap_eV": 2.54, "band_gap_with_spin_orbit_eV": 2.35, "magnetic_order": "ferrimagnetic"}, "notes_on_the_results": {"notes": ["With 2% less and more volume (steps of 0.02 in ln V), and the shape and atoms relaxed, in the same magnetic order, the pressure changes by +2.46 and −2.16 GPa, which is a bulk modulus of 116 GPa. Each 1% of volume changes a by 0.29%, b by 0.49% and c by 0.23%, and the angles too.", "The r²SCAN+U gap changes by −2 meV when squeezed and by −12 meV when stretched. Those make no single slope. The squeezed side alone gives a dE/d ln V of 0.12 eV and the stretched side −0.58, and neither counts as a result.", "The least direct gap changes by −21 meV when squeezed and by −7 meV when stretched. Those make no single slope. The squeezed side alone gives a dE/d ln V of 1.05 eV and the stretched side −0.36, and neither counts as a result.", "The integral of the spin density's size, which is 0.89 μB per atom, changes by −0.23% when squeezed and by +0.23% when stretched, so d ln m/d ln V is 0.11.", "The remaining notes are on the crystal's structure and ground state.", "Another structure of this formula, a measured one (COD 2102909) in space group R3c, lies 11 meV per atom below the crystal.", "Its opposed Fe moments are equal, as in an antiferromagnet, and it counts as ferrimagnetic only because no symmetry relates their sites."]}, "run_times": {"this_property": ["r²SCAN+U relaxation in a fixed cell, 7 runs (20 atoms, 192 k-points, spin-polarised): from 25 s (3 steps) to 92 s (6 steps) on 16 vCPUs, summing to 6.2 min.", "r²SCAN+U single point with band energies, 3 runs (20 atoms, 192 k-points, spin-polarised): from 15 s (bands at 52 k-points) to 74 s (bands at 63 k-points) on 16 vCPUs, summing to 2.0 min.", "Together these used 2.2 vCPU-hours."]}}